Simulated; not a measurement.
{"formula": "MnAuZn2", "space_group": "I-4m2", "property": "magnetic ground state among collinear orders", "method": {"name": "r²SCAN", "program": "dft", "known_error": "On metals of V to Ni other than oxides and halides in our tests, it told rightly whether a magnet has a net moment or is an antiferromagnet in 82 of 96, made strong magnets' net moments 14% too large on average, and gave moments to 13 of 22 that have no magnetic order. Its competing phases and elements may have used any of our builds. Put on one zero, their energies agreed within 0.13 meV per atom in nine of ten, but about one magnetic run in fifty ended in another state."}, "notes": ["The moments are spins alone, and a site's is that within a sphere whose radius is about 0.4 of its atom's shortest bond.", "A label such as Zn1 counts that element's sites, in the structure's order.", "The values with spin–orbit coupling rest on a further run, with no atom moved and the spins started along c. All the others leave it out.", "Moments that are too large can reverse the polarisation's sign, as they do in iron.", "In our tests r²SCAN made most magnetic metals' net moments too large, a few by over half. A weak moment can be several times too large, and even a large one may not be real."], "caution": "Some of these results are doubtful; see the notes after them.", "values": {"magnetic_order": "ferromagnetic", "kind_of_order_is_decided_in_this_method": true, "net_moment_μB_per_formula_unit": 4.03, "magnetisation_T": 0.78, "site_moments_μB": {"Mn": 3.99, "Au": 0.06, "Zn1": -0.04, "Zn2": -0.04}, "spin_polarisation_at_fermi_level_percent": -27, "with_spin_orbit": {"sizes_of_spin_moments_μB": {"Mn": 3.98}, "net_spin_moment_μB_per_formula_unit": 4.01}, "without_it_on_the_same_k_points": {"sizes_of_spin_moments_μB": {"Mn": 3.99}, "net_spin_moment_μB_per_formula_unit": 4.01}, "list_of_orders": [{"order": "parallel spins", "energy_meV_per_magnetic_atom": 0}, {"order": "spins opposed in half of the Mn–Mn pairs at 4.03 Å, 1/4 at 4.67 Å and none at 7.39 Å", "energy_meV_per_magnetic_atom": 15.2}, {"order": "spins opposed in all of the Mn–Mn pairs at 4.03 Å, half at 4.67 Å and none at 7.39 Å", "energy_meV_per_magnetic_atom": 81}, {"order": "spins opposed in all of the Mn–Mn pairs at 4.03 Å, half at 4.67 Å and all at 7.39 Å", "energy_meV_per_magnetic_atom": 82}]}, "structure": {"cell": {"a": 4.049, "c": 7.344}, "sites": [["Mn", "2a", 0, 0, 0], ["Au", "2c", 0, 0.5, 0.25], ["Zn", "2b", 0, 0, 0.5], ["Zn", "2d", 0, 0.5, 0.75]], "relaxed_in": "r²SCAN", "starting_structure": "a calculated one from the Alexandria database"}, "ground_state": {"method": "r²SCAN", "program": "dft", "energy_above_hull_meV_per_atom": 33}, "notes_on_the_results": {"notes": ["By their coarse meshes of k-points, the list's energies can be several meV off.", "The polarisation is averaged over about 0.1 eV, and is negative since it favours the minority spin.", "This is the lowest state found from six collinear starts. The list's distances and energies, per Mn, are from rougher runs with fewer k-points, on the structure relaxed from parallel spins. With the two compared states relaxed and with the full k-points, the best other state lies 5.0 meV per Mn higher. The best other state turns over less often than the simplest orders do, as with two layers up and two down, or unevenly, as with one spin in four. Against parallel spins, the lowest of the simplest lies at +62 meV per Mn with the full k-points. The list leaves out further states, from +95 up.", "The best other state, which lay at +15.2 meV per Mn in the rougher runs, has relaxed into a structure that differs from the ground state's by a strain of up to 2.1%. A start with parallel spins that is relaxed from there reaches no clearly lower form."]}}